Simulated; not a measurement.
{"formula": "C11H9ClN2O2", "space_group": "P-1", "property": "band gap", "method": {"name": "HSE06, without phonons or spin–orbit coupling, but for the values that name the coupling", "program": "dft", "known_error": ""}, "notes": ["Coordinates of k are in the reciprocal axes of the conventional cell."], "structure": {"cell": {"a": 5.237, "b": 9.996, "c": 10.848, "alpha": 102.78, "beta": 104.35, "gamma": 105.02}, "sites": [["C", "2i", 0.0335, 0.0594, 0.2914], ["C", "2i", 0.0537, 0.4497, 0.6671], ["C", "2i", 0.0557, 0.692, 0.4183], ["C", "2i", 0.0586, 0.4932, 0.2278], ["C", "2i", 0.0674, 0.2645, 0.4783], ["C", "2i", 0.07, 0.1573, 0.8876], ["C", "2i", 0.1384, 0.0828, 0.7843], ["C", "2i", 0.1653, 0.9035, 0.0806], ["C", "2i", 0.2697, 0.1243, 0.2601], ["C", "2i", 0.2894, 0.7896, 0.4073], ["C", "2i", 0.3312, 0.0453, 0.1556], ["H", "2i", 0.1127, 0.5633, 0.8661], ["H", "2i", 0.1517, 0.4137, 0.2559], ["H", "2i", 0.2149, 0.9409, 0.5897], ["H", "2i", 0.2155, 0.5784, 0.2134], ["H", "2i", 0.2136, 0.8425, -0.001], ["H", "2i", 0.3222, 0.1336, 0.7614], ["H", "2i", 0.3168, 0.4896, 0.5794], ["H", "2i", 0.4044, 0.2337, 0.3164], ["H", "2i", 0.5155, 0.0966, 0.1327], ["O", "2i", 0.2708, 0.3556, 0.4686], ["O", "2i", 0.2674, 0.5442, 0.6573], ["N", "2i", 0.0485, 0.8738, 0.6041], ["N", "2i", 0.4834, 0.8723, 0.4011], ["Cl", "2i", 0.2932, 0.3328, 0.981]], "relaxed_in": "r²SCAN+rVV10", "starting_structure": "a measured one from the Crystallography Open Database"}, "values": {"band_gap_eV": 3.93, "gap_type": "direct", "valence_top_at": "zone-boundary point k = (0.5, −0.5, 0)", "conduction_bottom_at": "zone-boundary point k = (0.5, −0.5, 0)", "least_direct_gap_eV": 3.93, "band_gap_with_spin_orbit_eV": 3.93}, "ground_state": {"method": "r²SCAN+rVV10", "program": "dft", "energy_above_hull_meV_per_atom": 276, "band_gap_eV": 3.18, "magnetic_order": "none"}, "notes_on_the_results": {"notes": ["The valence bands are as high at a point near k = (−0.46, 0.65, 0.04), to within 0.01 eV.", "Spin–orbit coupling doesn't change the gap in r²SCAN on this structure, and so is taken not to change HSE06's.", "The remaining notes are on the crystal's structure and ground state.", "Its volume ends 6% smaller than in the measured structure from which it began. The calculation leaves out thermal and zero-point expansion."]}, "run_times": {"this_property": ["HSE06 single point with band energies (50 atoms, 12 k-points, bands at 5 k-points): 33 s on 16 vCPUs (Intel Xeon).", "r²SCAN single point, 2 runs (50 atoms): 7 s (24 k-points) and 30 s (96 k-points) on 16 vCPUs.", "r²SCAN single point with band energies, 3 runs (50 atoms, 24 k-points): from 7 s (bands at 15 k-points) to 24 s (bands at 81 k-points) on 16 vCPUs, summing to 46 s.", "r²SCAN+SOC single point with band energies (50 atoms, 24 k-points, with a search for the band edges over many further k-points): 21 s on 16 vCPUs (Intel Xeon).", "Together these used 37 vCPU-minutes.", "Of these, the runs added for a study of the band edges with spin–orbit coupling (methods run: r²SCAN, r²SCAN+SOC) used 28 vCPU-minutes.", "A calculation may also rest on runs that weren't added for it."]}}